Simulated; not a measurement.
{"formula": "CaWO4", "space_group": "I4_1/a", "property": "the optical frequencies, with the atoms that move in each", "method": {"name": "lattice dynamics at Γ, starting from the crystal as relaxed in B3LYP", "program": "our DFT code", "run_in": "B3LYP", "as_run": ["Our DFT code calculated the vibrations at Γ by perturbation theory in B3LYP, for the relaxed crystal. The force constants come from a coarser k-mesh than usual, and are corrected by the change that r²SCAN shows between the two."], "in_general": "The harmonic frequencies at the zone centre of the primitive cell are calculated in the ground state's own method and magnetic order, for a metal or an insulator. They leave out the longitudinal shift, anharmonicity and the rest of the zone, so they can't show that a crystal is stable. Against 15 or more crystals' measurements, r²SCAN's and HSE06's highest frequency was typically 2 or 3% off, more if soft. Our DFT code gives the force constants, or VASP the forces on displaced atoms, from which our own scripts take them. The scripts impose the crystal's symmetry and the acoustic sum rule, and find the modes."}, "notes": ["Our DFT code calculated the vibrations at Γ by perturbation theory in B3LYP, for the relaxed crystal. The force constants come from a coarser k-mesh than usual, and are corrected by the change that r²SCAN shows between the two."], "structure": {"origin_choice": 2, "cell": {"a": 5.308, "c": 11.543}, "sites": [["Ca", "4a", 0, 0.25, 0.125], ["W", "4b", 0, 0.25, 0.625], ["O", "16f", 0.1478, 0.0087, 0.7095]], "relaxed_in": "B3LYP", "starting_structure": "a measured one from the Crystallography Open Database"}, "values": {"lowest_optical_vibration_at_Γ_in_cm⁻¹": 89, "highest_vibration_at_Γ_without_the_longitudinal_shift_in_cm⁻¹": 926}, "notes_on_the_results": {"notes": ["Optical vibrations at Γ in cm⁻¹, each with the element that has the largest share of its kinetic energy: 89 (84% W), 113 (×2, 79% W), 146 (×2, 90% O), 162 (77% Ca), 177 (×2, 97% Ca), 182 (×2, 81% Ca), 199 (96% Ca), 202 (100% O), 238 (85% O), 256 (×2, 97% O), 271 (100% O), 295 (×2, 89% O), 321 (98% O), 328 (100% O), 398 (×2, 96% O), 400 (97% O), 427 (98% O), 427 (100% O), 780 (90% O), 789 (×2, 87% O), 792 (×2, 88% O), 837 (87% O), 924 (100% O), 926 (100% O). In a polar crystal these are the transverse frequencies.", "Each element's frequency in cm⁻¹, if one of its atoms moved in every primitive cell, all in step, with the other atoms held, as a root mean square over sites and directions: Ca 180, W 299 and O 524. The root mean square of all the frequencies at Γ, with the three acoustic ones as zero, is 451 cm⁻¹."]}, "run_times": {"this_calculation": ["Our DFT code, B3LYP DFPT Γ-point phonons with their ground state (12 atoms, 32 k-points): 6.7 min on 16 vCPUs (Intel Xeon).", "Our DFT code, r²SCAN DFPT Γ-point phonons with their ground state, 2 runs (12 atoms): 96 s (32 k-points) and 1.9 min (75 k-points) on 16 vCPUs (Intel Xeon).", "Together these used 2.7 vCPU-hours."]}}